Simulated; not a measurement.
{"formula": "C6H9NO6", "space_group": "Cc", "property": "effective masses", "method": {"name": "r²SCAN+rVV10 without spin–orbit coupling or phonons, as the bare bands' conductivity masses, averaged over each edge's carriers at 300 K", "program": "The DFT code and BoltzTraP2 26.3.1"}, "notes": ["A carrier's mass is the harmonic mean over directions.", "The distance to the next band is the least at one k-point, among the states within 0.1 eV of the edge.", "A density-of-states mass gives the effective density of states at 300 K, and can lie under the conductivity mass where a band isn't parabolic.", "Coordinates of k are in the reciprocal axes of the conventional cell.", "The remaining notes are on the crystal's structure and ground state.", "In a crystal of molecules, the gap in r²SCAN+rVV10 was typically 35 to 45% narrower than by G₀W₀ in our tests."], "structure": {"cell": {"a": 7.758, "b": 18.551, "c": 6.379, "beta": 127.77}, "sites": [["C", "4a", 0, 0.051, 0], ["C", "4a", -0.0124, 0.3421, 0.1677], ["C", "4a", 0.1729, 0.3676, 0.9638], ["C", "4a", 0.2173, 0.2886, 0.9587], ["C", "4a", 0.375, 0.3807, 0.4514], ["C", "4a", 0.3792, 0.1102, 0.7496], ["H", "4a", 0.0164, 0.382, 0.7771], ["H", "4a", 0.0614, 0.2951, 0.2952], ["H", "4a", 0.1143, 0.4378, 0.1623], ["H", "4a", 0.2247, 0.2154, 0.7507], ["H", "4a", 0.2882, 0.0089, 0.2502], ["H", "4a", 0.3, 0.4012, 0.9887], ["H", "4a", 0.3463, 0.3779, 0.5987], ["H", "4a", 0.3666, 0.1756, 0.4642], ["H", "4a", 0.4637, 0.3329, 0.4671], ["O", "4a", 0.2023, 0.0563, 0.2118], ["O", "4a", 0.2118, 0.2721, 0.7554], ["O", "4a", 0.2307, 0.138, 0.7475], ["O", "4a", 0.2523, 0.2459, 0.1262], ["O", "4a", 0.4138, 0.4986, 0.8561], ["O", "4a", 0.4458, 0.0463, 0.8107], ["N", "4a", 0.1596, 0.3842, 0.1826]], "relaxed_in": "r²SCAN+rVV10", "starting_structure": "a measured one from the Crystallography Open Database"}, "values": {"electron_mass_mₑ": 4.0, "electron_masses_by_direction_mₑ": {"along b": 2.6, "at 12° from the normal to the bc plane": 3.1, "at 12° from c": 22}, "electron_density_of_states_mass_mₑ": 4.6, "effective_density_of_conduction_states_at_300_K_per_cm3": 2.5e+20, "conduction_bottom_at": "Γ", "distance_to_the_next_conduction_band_eV": 0.32, "hole_mass_mₑ": 25, "hole_masses_by_direction_mₑ": {"at 2° from the normal to the bc plane": 16, "at 2° from c": 33, "along b": 41}, "hole_density_of_states_mass_mₑ": 16, "effective_density_of_valence_states_at_300_K_per_cm3": 1.6e+21, "valence_top_at": "zone-boundary point k = (0.5, 0.5, 0)", "distance_to_the_next_valence_band_eV": 0.0}, "ground_state": {"method": "r²SCAN+rVV10", "program": "dft", "energy_above_hull_meV_per_atom": 154, "magnetic_order": "none"}, "notes_on_the_results": {"on_the_method": {"known_error": "We have no test on crystals of molecules or on bands as narrow as its electrons' and holes', whose masses depend strongly on the functional, and whose real carriers often hop as small polarons."}}, "run_times": {"this_property": ["r²SCAN+rVV10 single point with band energies, 4 runs (44 atoms, 32 k-points): from 16 s (bands at 54 k-points) to 63 s (bands at 320 k-points) on 16 vCPUs (AMD EPYC), summing to 3.2 min.", "BoltzTraP2, band interpolation and Boltzmann transport (44 atoms, 11 bands, 306 irreducible k-points): 4 s on 4 vCPUs (AMD EPYC).", "Together these used 51 vCPU-minutes."]}}